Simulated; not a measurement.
{"formula": "Sc2Ni9Sn", "space_group": "P4/mmm", "property": "orbital make-up of the electronic states", "method": {"name": "r²SCAN, with Löwdin's projections of the states", "program": "our DFT code", "known_error": "In our tests on 61 crystals, our DFT code and VASP agreed within 0.05 eV on a centre and 1 point on a share nine times in ten, but another choice of orbitals often changes a share by 10 to 60% of itself, and typically moves a centre by 0.1 eV, or by 0.3 for an early metal's d and 0.7 for a metal's p."}, "notes": ["Our DFT code projects the states on free atoms' orbitals, made orthogonal by Löwdin's method, and our own script averages over energy, so counts and shares are approximate.", "A shell's centre is the mean energy of the middle 80% of its filled states, over all its element's atoms, and its marks are the means around their 10% and 90% points. Its count includes its share of the bonds, so a formally empty shell has one too.", "Energies are from the Fermi level, and states are counted down to −12 eV, or −17 for Sc 3d, Sn 5s and Sn 5p. A shell may have gaps between its marks, so its centre is a mean and needn't be a level. Weight in a distant band can pull a mark far out, and the centre too.", "Densities of states are of both spins, and are converged to about 5%, except beside narrow peaks and in dips. Those at the Fermi level are averaged over about 0.1 eV, so beside a steep edge they take in its tail.", "The rest of the states lies in shells that aren't named, such as most elements' outer s, or in no orbital, as between the atoms. Most metals' empty p shells aren't projected on, so their neighbours' counts and shares take in part of that weight.", "The d shell of Sc is wide enough to take in part of the neighbours' states, so its weight in the filled states and at the Fermi level can be too high.", "These states are calculated without spin–orbit coupling, which would split Sn 5p."], "caution": "The crystal's structure or ground state is in some doubt; see the notes after the results.", "values": {"filled_shells": {"Sc 3d": {"electrons_per_atom": 2.1, "centre_eV": -2.52, "lower_mark_eV": -4.2, "upper_mark_eV": -0.8}, "Ni 3d": {"electrons_per_atom": 8.9, "centre_eV": -1.83, "lower_mark_eV": -3.3, "upper_mark_eV": -0.7}, "Sn 5s": {"electrons_per_atom": 1.5, "centre_eV": -8.55, "lower_mark_eV": -10.7, "upper_mark_eV": -2.6}, "Sn 5p": {"electrons_per_atom": 3.0, "centre_eV": -4.6, "lower_mark_eV": -7.0, "upper_mark_eV": -1.8}}, "states_at_the_fermi_level_per_eV_per_atom": 0.72, "mean_states_per_eV_per_atom_in_ranges_from_the_fermi_level": {"−1.5 to 0 eV": 2.08, "−0.3 to 0 eV": 0.66, "0 to 0.3 eV": 0.52, "0 to 1.5 eV": 0.39}, "shares_at_the_fermi_level_percent": {"Ni 3d": 88, "Sc 3d": 3, "Sn 5p": 1, "the rest": 7}, "states_at_the_fermi_level_per_eV_per_atom_of_its_element": {"Sc 3d": 0.14, "Ni 3d": 0.85, "Sn 5s": 0.028, "Sn 5p": 0.12}}, "structure": {"cell": {"a": 3.688, "c": 10.982}, "sites": [["Sc", "2g", 0, 0, 0.3341], ["Ni", "1c", 0.5, 0.5, 0], ["Ni", "2e", 0, 0.5, 0.5], ["Ni", "2h", 0.5, 0.5, 0.3314], ["Ni", "4i", 0, 0.5, 0.1667], ["Sn", "1a", 0, 0, 0]], "relaxed_in": "r²SCAN", "starting_structure": "a calculated one from the Alexandria database"}, "ground_state": {"method": "r²SCAN", "program": "our DFT code", "energy_above_hull_meV_per_atom": 41, "magnetic_order": "ferromagnetic", "kind_of_order_is_decided_in_this_method": false}, "notes_on_the_results": {"notes": ["Within 1.5 eV of the Fermi level the density of states, per eV and atom and averaged over about 0.1 eV, is highest (3.66) at −1.30 eV. It stays above half of that from −2.58 to −0.68 eV, which reaches beyond those 1.5 eV. Within 1.5 eV of the Fermi level it is lowest (0.19) at +0.40 eV.", "The remaining notes are on the crystal's structure and ground state.", "The magnetic order is undecided, since the lowest states are too close to rank with confidence. DFT often gives a metal weak moments that the real one lacks, so this one's may not be real."]}, "run_times": {"this_property": ["Our DFT code, r²SCAN single point with density of states (12 atoms, 400 k-points, 1,944-point k-mesh for the density of states, spin-polarised): 2.0 min on 16 vCPUs (Intel Xeon)."]}}